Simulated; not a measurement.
{"formula": "Mg3PdGa3", "space_group": "C2/m", "property": "surface energy and work function", "of": {"face": "(1 0 0)", "termination": "half a plane of Mg, with Pd at 0.33 Å beneath it as cut"}, "method": {"name": "r²SCAN on a slab", "program": "dft", "known_error": "In our r²SCAN tests, work functions were 0.2 eV too low on average and up to 0.7 (37 faces of 16 crystals), and five elements' mean surface energies within 21% of measurement; compounds' are untested."}, "notes": ["The surface stress is rough: in our test on one face of a metal, it went from 0.8 to 1.9 N/m with the mesh and the thickness.", "The cut leaves half of one plane on each side, and a face that ends in a whole plane can have very different values.", "The cut breaks 19.4 Mg–Mg (3.29 to 3.39 Å), 7.8 Mg–Ga (2.71 to 2.75 Å), 7.8 Pd–Ga (2.56 Å), 3.9 Ga–Ga (2.92 Å) and 3.9 Mg–Pd (2.83 Å) bonds per nm², for the two new faces together.", "The slab is bare and stoichiometric. A learned potential (PET-OMat) chose its cut and starting positions, from which r²SCAN relaxed it. A reconstruction may have been missed, and no other thickness was tried."], "structure": {"cell": {"a": 10.101, "b": 3.373, "c": 15.252, "beta": 104.79}, "sites": [["Mg", "4i", 0.0055, 0, 0.132], ["Mg", "4i", 0.1285, 0, 0.4247], ["Mg", "4i", 0.2472, 0, 0.7297], ["Pd", "4i", 0.2865, 0, 0.1342], ["Ga", "4i", 0.3548, 0, 0.9776], ["Ga", "4i", 0.3973, 0, 0.4263], ["Ga", "4i", 0.485, 0, 0.2803]], "relaxed_in": "r²SCAN", "starting_structure": "a calculated one from the Alexandria database", "slab": {"atoms": 42, "thickness_A": 14.6, "surface_cell": {"a": 3.37, "b": 15.25, "gamma": 90.0}}}, "values": {"surface_energy_J_per_m2": 1.07, "work_function_eV": 3.91, "tensile_surface_stress_averaged_over_directions_N_per_m": 1.2, "outer_atoms_move_out_from_slab_middle_A": {"Mg": -0.06}}, "ground_state": {"method": "r²SCAN", "program": "dft", "energy_above_hull_meV_per_atom": 11, "magnetic_order": "none"}, "notes_on_the_results": {"notes": ["Another cut of this face gives 0.99 J/m²."]}, "run_times": {"this_property": ["The learned potential PET-OMat, first guess at the structure, which DFT may not use (14 atoms): 17 s on 4 vCPUs (Intel Xeon).", "The learned potential PET-OMat, screening and relaxations of candidate slabs, 3 runs (at most 112 atoms): from 21 s (1 face) to 6.2 min (16 faces) on 16 vCPUs, summing to 8.3 min.", "r²SCAN relaxation in a fixed cell, 4 runs (cell with vacuum): from 13 s (14 atoms, 121 k-points, 4 steps) to 73 s (42 atoms, 33 k-points, 5 steps) on 16 vCPUs (Intel Xeon), summing to 3.4 min.", "r²SCAN single point, 7 runs: from 32 s (14 atoms, 289 k-points, cell with vacuum) to 92 s (42 atoms, 68 k-points, cell with vacuum) on 16 vCPUs (Intel Xeon), summing to 8.5 min.", "Together these used 5.4 vCPU-hours.", "These runs were for 4 cuts of its faces together."]}}